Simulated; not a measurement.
{"formula": "Sc4Co3Zn", "space_group": "P4/mmm", "property": "Bader charges", "method": {"name": "r²SCAN, with Bader's analysis of the density", "program": "our DFT code", "known_error": "In our tests on over 100 crystals, our DFT code's and VASP's mean charges of an element differed by 0.01 e in the median, and by about 0.3 e at most, in perchlorates, where our DFT code's match a calculation with all the electrons."}, "notes": ["Sites are numbered by element in the order of the structure's list, and are given only where an element's atoms differ by 0.05 e or more.", "A Bader charge is not an oxidation state: in a salt it's usually smaller, and in an alloy it also counts how the atoms share the space.", "Our own script averages the atoms' charges, and gives any maximum of the density on a bond between two like atoms of a non-metal or metalloid to those atoms.", "Electrons between the atoms, as in an electride, count as an atom's unless the density has a maximum there.", "The remaining notes are on the crystal's structure and ground state.", "r²SCAN puts the magnetic metals Cr, Fe and Co too low in energy beside many of their compounds, so one that has been made can seem unstable, most of all where that element is among its competing phases.", "r²SCAN can give a metal moments that are too large, or that the real one lacks, and can choose the wrong order."], "caution": "The crystal's structure or ground state is in some doubt; see the notes after the results.", "values": {"mean_charges_e": {"Sc": 1.44, "Co": -1.48, "Zn": -1.29}, "charges_of_unlike_sites_e": {"Co1": -1.52, "Co2": -1.36, "Co3": -1.57}, "mean_basin_volumes_Å3": {"Sc": 11.2, "Co": 21.5, "Zn": 22.0}}, "structure": {"cell": {"a": 4.511, "c": 6.461}, "sites": [["Sc", "4i", 0, 0.5, 0.2386], ["Co", "1a", 0, 0, 0], ["Co", "1b", 0, 0, 0.5], ["Co", "1c", 0.5, 0.5, 0], ["Zn", "1d", 0.5, 0.5, 0.5]], "relaxed_in": "r²SCAN", "starting_structure": "a calculated one from the Alexandria database"}, "ground_state": {"method": "r²SCAN", "program": "our DFT code", "energy_above_hull_meV_per_atom": 24, "magnetic_order": "ferromagnetic"}, "notes_on_the_results": {"notes": ["The remaining notes are on the crystal's structure and ground state.", "Another structure of this formula, one built by analogy with a form of Sc₄Co₃Cu, in space group P4/mmm too but with its atoms arranged differently, lies 23 meV per atom below the crystal."]}, "run_times": {"this_property": ["Our DFT code, r²SCAN single point with Bader charges (8 atoms, 640 k-points, spin-polarised): 74 s on 4 vCPUs (AMD EPYC)."]}}